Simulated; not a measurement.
{"formula": "MgRh2P", "space_group": "Cmcm", "property": "optical response and colour of a metal", "method": {"name": "r²SCAN", "program": "dft", "known_error": "In our tests on 21 metals, its reflectance near 633 nm missed the measured one by 4 percentage points in the median, but by 19 to 28 in copper, TiN and AuAl₂, and in an earlier test by 38 in VN."}, "notes": ["The spectrum is that of independent particles, without local fields or spin–orbit coupling. The free electrons' damping isn't calculated, but taken as 0.1 eV. The transitions between bands are smeared by 0.1 eV, and their lifetimes, which would smooth peaks and dips, are left out.", "A reflectance is a flat surface's at normal incidence, and the colour is that of its mirror reflection in daylight. They and ε are means over polarisations. The film is free-standing and has that mean ε, and the sunlight is AM1.5G. The sphere is far smaller than the wavelength, and a value for a range is a mean over photon energy.", "The lowest plasmon is taken as the first energy at which ε₁ rises through zero with an ε₂ under 2, or under 5 if that zero is sharp. The strongest peak of energy loss can lie far higher. Over 8 eV ε₁ often grazes zero, so the plasmon can be many eV wide, and another zero could have counted. Its energy hasn't been tested against measurement."], "caution": "The crystal's structure or ground state is in some doubt; see the notes after the results.", "values": {"unscreened_plasma_energy_of_free_electrons_eV": 4.12, "least_unscreened_plasma_energy_over_polarisations_eV": 3.07, "polarisation_of_plasmon_and_onset": "along c", "lowest_plasmon_eV": 20.99, "interband_onset_eV": null, "reflectance_percent": {"450 nm": 42, "550 nm": 40, "633 nm": 41, "650 nm": 42}, "permittivity_at_633_nm": {"ε1": 3.1, "ε2": 12}, "interband_ε2": {"0.5 eV": 51, "0.75 eV": 39, "1 eV": 27, "1.25 eV": 16, "1.5 eV": 12, "2 eV": 11, "3 eV": 11, "5 eV": 7.9}, "colour_CIELAB": {"L*": 70, "a*": 1, "b*": -1, "C*": 1}, "sunlight_absorbed_by_an_opaque_piece_percent": 48, "daylight_through_a_10_nm_film_percent": 34, "width_of_hyperbolic_range_eV": 0.0, "absorption_of_a_small_sphere_in_water_um2_per_um3": {"400 to 700 nm": 17, "700 to 1350 nm": 8.9}, "mean_interband_ε2_from_800_to_2500_nm": 27}, "structure": {"cell": {"a": 3.069, "b": 10.698, "c": 6.929}, "sites": [["Mg", "4c", 0, 0.0262, 0.25], ["Rh", "8f", 0, 0.3583, 0.0415], ["P", "4c", 0, 0.7586, 0.25]], "relaxed_in": "r²SCAN", "starting_structure": "a calculated one from the Alexandria database"}, "ground_state": {"method": "r²SCAN", "program": "dft", "energy_above_hull_meV_per_atom": 43, "magnetic_order": "none"}, "notes_on_the_results": {"notes": ["The free electrons' plasma energy is 4.12 eV (4.3 along a, 3.1 along b and 4.8 along c). The plasmon is given for light polarised along c, where the crystal conducts best. That polarisation's ε₁ first rises through zero at 1.55 eV, but with an ε₂ of 13 that is too damped to count as a plasmon. The lowest zero that is sharp, or has little loss, is the plasmon at 20.99 eV.", "For light polarised along c, the ε₂ of the transitions between bands is already over 1 at 0.3 eV, the lowest energy that is looked at, so no onset is given. A clear window, in which it stays under 1 just above the plasmon, is looked for only where the plasmon lies under 5 eV.", "At 633 nm, by axis, ε is 1.4 + 8.6i along a, −0.24 + 10i along b and 8.2 + 16i along c. Depending on the polarisation, it reflects 37% along a, 43% along b and 44% along c, a contrast of 8 points by the unrounded values.", "The absorption of a small sphere of it in water has no strong, clear peak between 0.5 and 5 eV, but rises to 50 μm² per μm³ by 5 eV. The sphere's plasmon needs ε₁ near −3.5 and a small ε₂.", "From 4.30 eV to 5.63 eV, ε₁ is negative for one polarisation and positive for another, and that is the widest of several such stretches. But to count as hyperbolic it has to be larger in size than ε₂ in both, and no such range is 0.05 eV wide. Within that stretch it comes nearest at 4.76 eV, where ε is 1.9 + 6.7i along a, 4.2 + 8.6i along b and −1.7 + 9.2i along c.", "The remaining notes are on the crystal's structure and ground state.", "The crystal lies 43 meV per atom above another structure of this formula, one from OQMD in space group Pnma."]}, "run_times": {"this_property": ["r²SCAN single point with independent-particle optics (8 atoms, 540 k-points, 270-point k-mesh for the optics, 106 bands, k·p interpolation between the k-points): 91 s on 4 vCPUs (Intel Xeon)."]}}